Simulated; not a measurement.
{"material": "amorphous Ge₃₆Sb₃₄Te₃₀", "family": "selector and phase-change alloys", "design": {"base": "Sb", "second": "Ge", "second_percent": 36, "third": "Te", "third_percent": 30, "fourth": null, "fourth_percent": 0}, "nominal_atomic_percent": {"Ge": 36.0, "Sb": 34.0, "Te": 30.0}, "method": "One cell of this glass, which learned potentials quenched from the melt and DFT then relaxed. One cell's values scatter about the glass's. The melts were cooled under a load, which was chosen to bring six trial glasses near their measured densities. So fast a quench leaves more disorder than a real glass has, and the composition may really crystallise or unmix. VASP then calculated the cells in r²SCAN+rVV10 at one k-point, without spin. A cell counts as relaxed if no force is over 0.15 eV/Å. A learned potential proposes how the ions follow a strain or a field, and directions in which it slides are pinned. That can leave one cell's modulus a fifth too high. The moduli are Voigt's averages, an upper bound. Neighbours are counted within 0.4 Å of the sum of their covalent radii but not across four-membered rings, and their means are over the atoms. The mean bond length averages each kind of bond's median. The formation energy is from the elements' crystals and molecules, whose runs had their own cutoff and k-meshes, with no correction. The electrons' responses are plain r²SCAN's. The spectrum is of independent electrons on a finer mesh, with the empty bands raised by HSE06's shift. Tauc's line is fitted where α is 100,000 to 400,000 per cm. The index is at 1550 nm, from that spectrum alone. The index leaves out the defects' absorption, below the Tauc gap or under 0.25 eV in r²SCAN. A nearly gapless cell's index can be a fifth from the others'.", "check_against_measurements": {"summary": "Against measurements on chalcogenide films and glasses, this method's mean error, and its root-mean-square error in a change, were: density 3% low and 4% (32 cases, and 1 with no value); Young's modulus 14% low and 20% (32 cases); index 7% high and 11% (18 cases); dielectric constant κ 4% high and 24% (8 cases, and 2 with no value); Tauc gap 22% low and 29% (27 cases). Over amorphous materials of all sorts, they were 1% high and 2% for 50 bond lengths, and 1% high and 13% for 53 coordination numbers. Between like materials the Tauc gap did no better than predicting no change. There were too few cases to judge dielectric constant κ. No formation energy or thermal conductivity was compared.", "properties": {"density": {"bar": "met", "least_change_taken_as_resolved": "10%"}, "Young's modulus": {"bar": "missed, with an error in a change of 20%, against a bar of 13% and 44% for predicting no change", "least_change_taken_as_resolved": "22%"}, "refractive index": {"bar": "missed, with an error in a change of 11%, against a bar of 3.5% and 22% for predicting no change", "least_change_taken_as_resolved": "13%"}, "mean bond length": {"bar": "missed, with an error in a change of 2.7% among films, against a bar of 2% and 22% for predicting no change", "least_change_taken_as_resolved": "4%"}, "mean coordination number": {"bar": "missed, with an error in a change of 13% (15% among films), against a bar of 10% and 69% for predicting no change", "least_change_taken_as_resolved": "17%"}}, "failed": {"Tauc gap, between like materials": "an error in a change of 29%, against a bar of 9% and 24% for predicting no change"}}, "atoms_in_the_cell": {"Ge": 36, "Sb": 34, "Te": 30}, "density_g_per_cm3": 5.879, "youngs_modulus_gpa": 40.139, "mean_coordination": 3.26, "mean_bond_length_angstrom": 2.744, "formation_energy_ev_per_atom": 0.095, "bulk_modulus_gpa": 27.699, "shear_modulus_gpa": 15.948, "failures": [], "structure_from_the_learned_potential": {"cubic_cell_side_angstrom": 14.366, "positions_angstrom": {"Ge": [[10.947, 4.895, 7.344], [3.432, 4.153, 0.252], [1.831, 12.534, 4.894], [13.344, 1.237, 0.171], [3.57, 12.206, 3.108], [3.461, 11.405, 6.454], [12.698, 0.935, 3.395], [10.184, 1.815, 6.554], [9.519, 1.262, 0.44], [5.18, 8.913, 11.637], [12.981, 13.865, 6.847], [5.948, 12.641, 11.869], [10.163, 13.193, 0.737], [9.769, 7.589, 1.128], [5.585, 4.582, 13.451], [5.522, 5.651, 2.99], [0.386, 5.324, 8.725], [5.464, 6.422, 11.762], [7.476, 11.731, 8.272], [1.27, 9.225, 10.761], [6.291, 6.47, 7.133], [13.318, 12.54, 10.414], [11.755, 13.411, 4.659], [9.84, 13.83, 10.993], [0.292, 1.321, 6.495], [12.457, 7.091, 13.103], [6.414, 2.59, 5.331], [11.796, 4.738, 1.534], [4.021, 5.532, 9.952], [6.629, 3.975, 7.375], [1.986, 3.477, 12.636], [4.601, 3.687, 4.119], [10.143, 7.193, 8.096], [1.781, 5.281, 10.902], [11.528, 2.185, 1.575], [7.826, 7.478, 8.86]], "Sb": [[10.212, 11.457, 8.049], [9.21, 13.4, 3.675], [13.7, 3.104, 12.693], [11.645, 7.479, 10.371], [10.457, 9.132, 6.379], [11.117, 6.711, 3.399], [14.061, 8.022, 9.007], [7.247, 9.767, 10.189], [14.03, 7.932, 2.351], [5.685, 0.124, 6.071], [3.175, 2.325, 2.294], [7.219, 2.173, 1.533], [0.516, 0.019, 2.021], [4.644, 9.762, 3.269], [6.769, 10.964, 1.676], [5.132, 3.202, 9.471], [14.135, 5.634, 0.517], [0.739, 3.864, 2.86], [14.292, 0.935, 10.821], [13.453, 9.235, 6.444], [13.287, 2.983, 4.973], [9.11, 5.371, 4.922], [6.827, 2.689, 11.864], [6.96, 7.288, 4.623], [1.131, 2.441, 8.746], [7.308, 5.011, 1.085], [3.603, 9.177, 9.528], [9.174, 9.569, 12.359], [3.657, 6.771, 7.563], [1.486, 6.406, 4.025], [13.688, 11.818, 1.263], [8.71, 2.666, 3.979], [3.479, 0.875, 9.215], [2.588, 0.893, 11.989]], "Te": [[3.132, 12.966, 0.667], [12.148, 13.585, 13.27], [12.374, 4.595, 9.772], [7.348, 8.464, 0.323], [9.871, 1.951, 12.268], [8.896, 10.607, 3.518], [3.794, 11.918, 9.049], [10.313, 5.533, 13.773], [7.387, 14.057, 9.678], [8.472, 12.283, 13.065], [2.155, 9.202, 5.875], [11.6, 0.786, 8.661], [3.514, 6.577, 1.526], [5.68, 13.845, 3.315], [4.476, 10.618, 13.515], [8.939, 3.291, 8.479], [2.54, 0.737, 5.293], [1.706, 7.372, 12.554], [11.587, 9.288, 0.098], [13.362, 6.355, 5.767], [5.657, 0.579, 13.4], [7.907, 5.909, 10.952], [5.854, 10.562, 5.75], [0.754, 11.395, 12.031], [1.432, 9.863, 1.341], [14.354, 11.972, 7.942], [12.755, 11.141, 3.862], [11.295, 10.492, 10.503], [3.086, 4.205, 6.196], [8.518, 13.923, 6.393]]}}, "structure_relaxed_by_dft": {"cubic_cell_side_angstrom": 14.405, "positions_angstrom": {"Ge": [[10.971, 4.894, 7.351], [3.498, 4.181, 0.286], [1.732, 12.665, 4.914], [13.446, 1.37, 0.261], [3.514, 12.297, 3.122], [3.436, 11.469, 6.418], [12.633, 0.893, 3.41], [10.189, 1.698, 6.518], [9.62, 1.251, 0.354], [5.288, 9.004, 11.704], [12.951, 13.866, 6.873], [6.124, 12.782, 11.901], [10.368, 13.241, 0.651], [9.722, 7.706, 1.218], [5.66, 4.615, 13.55], [5.624, 5.617, 3.036], [0.365, 5.308, 8.816], [5.509, 6.478, 11.853], [7.501, 11.812, 8.261], [1.362, 9.16, 10.833], [6.32, 6.444, 7.123], [13.46, 12.565, 10.433], [11.746, 13.358, 4.659], [9.886, 13.907, 11.053], [0.166, 1.358, 6.544], [12.534, 7.061, 13.12], [6.472, 2.572, 5.327], [11.75, 4.764, 1.664], [4.042, 5.615, 10.0], [6.637, 3.935, 7.395], [2.028, 3.491, 12.699], [4.614, 3.689, 4.168], [10.182, 7.212, 8.111], [1.82, 5.263, 10.957], [11.532, 2.197, 1.617], [7.86, 7.444, 8.858]], "Sb": [[10.259, 11.529, 7.982], [9.313, 13.294, 3.383], [13.796, 3.322, 12.904], [11.723, 7.488, 10.429], [10.377, 9.137, 6.365], [11.187, 6.778, 3.519], [14.117, 8.058, 9.067], [7.353, 9.772, 10.159], [14.193, 8.042, 2.403], [5.755, 0.082, 6.029], [3.112, 2.348, 2.34], [7.302, 2.066, 1.459], [0.484, 14.389, 2.106], [4.513, 9.792, 3.258], [6.638, 10.851, 1.542], [5.063, 3.234, 9.497], [14.135, 5.587, 0.661], [0.748, 3.976, 2.959], [14.064, 1.047, 10.942], [13.411, 9.361, 6.504], [13.187, 2.984, 4.951], [9.207, 5.307, 4.967], [6.802, 2.74, 11.843], [7.101, 7.242, 4.642], [0.997, 2.406, 8.831], [7.433, 4.937, 1.147], [3.704, 9.167, 9.558], [9.24, 9.632, 12.398], [3.709, 6.808, 7.588], [1.585, 6.537, 4.115], [13.746, 11.807, 1.252], [8.803, 2.599, 3.973], [3.383, 0.919, 9.261], [2.414, 0.851, 12.027]], "Te": [[3.061, 13.109, 0.656], [12.418, 13.715, 13.28], [12.349, 4.624, 9.872], [7.285, 8.421, 0.133], [9.973, 1.99, 12.256], [8.941, 10.488, 3.283], [3.801, 11.921, 9.038], [10.32, 5.597, 13.889], [7.452, 14.175, 9.674], [8.505, 12.272, 13.263], [2.009, 9.299, 5.849], [11.556, 0.699, 8.748], [3.589, 6.581, 1.587], [5.615, 13.93, 3.276], [4.421, 10.884, 13.431], [8.975, 3.221, 8.46], [2.451, 0.791, 5.413], [1.757, 7.307, 12.658], [11.701, 9.215, 0.083], [13.363, 6.42, 5.728], [5.484, 0.656, 13.352], [7.943, 5.871, 10.953], [5.805, 10.507, 5.749], [0.726, 11.318, 12.099], [1.528, 9.913, 1.216], [0.082, 12.049, 7.988], [12.766, 11.049, 3.844], [11.354, 10.636, 10.451], [3.164, 4.164, 6.287], [8.54, 13.8, 6.186]]}}, "run_times": ["melt and quench on a learned NEP in LAMMPS, and an anneal on PET-MAD-S 1.6, 6 runs (100 atoms): 708 to 1,134 s each on 4 vCPUs (AMD EPYC, Intel Xeon).", "r²SCAN+rVV10 relaxation in VASP, 6 runs (100 atoms): 396 to 1,003 s each on 16 vCPUs (AMD EPYC, Intel Xeon).", "r²SCAN response to a field in VASP, with no result, 3 runs: 73 to 132 s each on 16 vCPUs (AMD EPYC, Intel Xeon).", "r²SCAN+rVV10 elastic constants in VASP, 6 runs (100 atoms): 652 to 1,133 s each on 16 vCPUs (AMD EPYC, Intel Xeon).", "HSE06 levels in VASP, 4 runs (100 atoms): 139 to 261 s each on 16 vCPUs (AMD EPYC).", "r²SCAN optical spectrum in VASP, 4 runs (100 atoms): 351 to 794 s each on 16 vCPUs (AMD EPYC, Intel Xeon).", "r²SCAN response to a field in VASP (100 atoms): 2,536 s on 16 vCPUs (Intel Xeon).", "r²SCAN+rVV10 force constants in VASP (100 atoms): 520 s on 16 vCPUs (AMD EPYC)."]}